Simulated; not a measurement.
{"formula": "Sr3Ir2O7", "space_group": "P2/c", "property": "band gap and magnetic moments under pressure", "method": {"name": "r²SCAN, from cells of slightly less and more volume with the shape and atoms relaxed, at 0 K", "program": "dft", "known_error": "In our tests of r²SCAN on nine mostly stiff crystals without moments, the gap's dE/d ln V was on average 1.0 eV from the measured one and its dE/dP 7 meV per GPa, though a soft crystal's error per GPa can be many times that, and those tests say nothing of a magnet's slopes."}, "notes": ["The remaining notes are on the crystal's structure and ground state.", "With spin–orbit coupling a gap in r²SCAN is usually too narrow, so it needn't be nearer the real one than the gap without.", "The magnetic orders were compared without spin–orbit coupling, which is strong on Ir, and can change which is lowest.", "r²SCAN can choose the wrong magnetic order, or give one to a crystal that really has none."], "caution": "Some of these results are doubtful; see the notes after them.", "values": {"gap_slope_with_pressure_meV_per_GPa": -10.7, "gap_slope_with_log_volume_eV": 1.63, "least_direct_gap_slope_with_log_volume_eV": 1.36, "log_moment_slope_with_log_volume": 2.96, "hydrostatic_bulk_modulus_GPa": 152}, "measured": ["Measured on Sr3Ir2O7 (I4/mmm): bulk modulus 157 GPa (298 K, synchrotron powder XRD in diamond anvil cell)."], "structure": {"cell": {"a": 10.825, "b": 5.516, "c": 5.496, "beta": 104.43}, "sites": [["Sr", "2e", 0, 0.2436, 0.25], ["Sr", "4g", 0.3744, 0.251, 0.4415], ["Ir", "4g", 0.1947, 0.2517, 0.8459], ["O", "2e", 0, 0.7717, 0.25], ["O", "4g", 0.1886, 0.4418, 0.5357], ["O", "4g", 0.1975, 0.0587, 0.1551], ["O", "4g", 0.388, 0.2555, 0.9416]], "relaxed_in": "r²SCAN", "starting_structure": "a calculated one from the Materials Project"}, "ground_state": {"method": "r²SCAN", "program": "dft", "energy_above_hull_meV_per_atom": 30, "band_gap_eV": 0.13, "band_gap_with_spin_orbit_eV": 0.0, "magnetic_order": "antiferromagnetic"}, "notes_on_the_results": {"notes": ["With 1% less and more volume (steps of 0.01 in ln V), and the shape and atoms relaxed, in the same magnetic order, the pressure changes by +1.57 and −1.48 GPa, which is a bulk modulus of 152 GPa. Each 1% of volume changes a by 0.27%, b by 0.39% and c by 0.34%, and the angles too.", "The r²SCAN gap changes by −15 meV when squeezed and by +18 meV when stretched, so dE/d ln V is 1.63 eV and dE/dP is −10.7 meV per GPa.", "The least direct gap changes by −13 meV when squeezed and by +15 meV when stretched, so its dE/d ln V is 1.36 eV and its dE/dP is −8.9 meV per GPa.", "The integral of the spin density's size, which is 0.12 μB per atom, changes by −3.05% when squeezed and by +2.87% when stretched, so d ln m/d ln V is 2.96.", "Spin–orbit coupling closes the gap in r²SCAN, so these values, which leave it out, may be far off.", "The remaining notes are on the crystal's structure and ground state.", "The crystal's relaxation began in space group Ccce with 24 atoms in the primitive cell, and didn't keep that symmetry.", "Without a U, the gap in r²SCAN of a compound with moments on an open d shell can be several times too narrow.", "Spin–orbit coupling takes the ground state's largest spin moment from 0.35 to 0.12 μB."]}, "run_times": {"this_property": ["r²SCAN relaxation in a fixed cell, 7 runs (48 atoms, 72 k-points, spin-polarised): from 79 s (2 steps) to 3.3 min (7 steps) on 16 vCPUs (AMD EPYC), summing to 15 min.", "r²SCAN single point with band energies, 3 runs (48 atoms, 72 k-points, spin-polarised): from 2.2 min (bands at 92 k-points) to 2.8 min (bands at 93 k-points) on 16 vCPUs (AMD EPYC), summing to 7.6 min.", "Together these used 6.1 vCPU-hours."]}}